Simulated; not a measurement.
{"formula": "C14H4N2O8Pb2", "space_group": "C2/c", "property": "effective masses", "method": {"name": "r²SCAN+rVV10 without spin–orbit coupling or phonons, as the bare bands' conductivity masses, averaged over each edge's carriers at 300 K", "program": "The DFT code and BoltzTraP2 26.3.1", "known_error": "We have no test on bands as narrow as its holes', whose masses depend strongly on the functional, and whose real carriers often hop as small polarons, while in our tests the electrons' masses of 12 semiconductors were 8% off HSE06's."}, "notes": ["A carrier's mass is the harmonic mean over directions.", "The distance to the next band is the least at one k-point, among the states within 0.1 eV of the edge.", "A density-of-states mass gives the effective density of states at 300 K, and can lie under the conductivity mass where a band isn't parabolic.", "Spin–orbit coupling on its heavy atoms can change the masses markedly.", "Values are capped at 50 mₑ. A heavier mass is only rough, and the interpolation's noise can make it far too light.", "Coordinates of k are in the reciprocal axes of the conventional cell.", "The remaining notes are on the crystal's structure and ground state.", "The gap in r²SCAN+rVV10 is typically 20 to 30% too narrow, by our tests."], "values": {"electron_mass_mₑ": 2.8, "electron_masses_by_direction_mₑ": {"along b": 1.5, "along c": 2.5, "normal to the bc plane": "over 50"}, "electron_density_of_states_mass_mₑ": 4.0, "effective_density_of_conduction_states_at_300_K_per_cm3": 2e+20, "conduction_bottom_at": "zone-boundary point k = (0.5, 0.5, 0)", "distance_to_the_next_conduction_band_eV": 0.0, "hole_mass_mₑ": 3.1, "hole_masses_by_direction_mₑ": {"along b": 1.9, "along a": 3.2, "normal to the ab plane": 7.8}, "hole_density_of_states_mass_mₑ": 2.8, "effective_density_of_valence_states_at_300_K_per_cm3": 1.2e+20, "valence_top_at": "Γ", "distance_to_the_next_valence_band_eV": 0.0}, "structure": {"cell": {"a": 19.3, "b": 5.425, "c": 13.92, "beta": 105.36}, "sites": [["Pb", "8f", 0.2076, 0.1028, 0.3662], ["C", "8f", 0.0276, 0.4542, 0.0439], ["C", "8f", 0.042, 0.4236, 0.6355], ["C", "8f", 0.0691, 0.2463, 0.0378], ["C", "8f", 0.0939, 0.4832, 0.2163], ["C", "8f", 0.1173, 0.3801, 0.814], ["C", "8f", 0.1196, 0.1652, 0.1225], ["C", "8f", 0.1683, 0.0487, 0.6191], ["O", "8f", 0.0933, 0.1658, 0.8161], ["O", "8f", 0.1621, 0.485, 0.8849], ["O", "8f", 0.1658, 0.1453, 0.537], ["O", "8f", 0.2108, 0.1163, 0.7013], ["N", "8f", 0.1303, 0.2785, 0.2101], ["H", "8f", 0.0148, 0.2564, 0.6469], ["H", "8f", 0.0654, 0.1488, 0.9688]], "relaxed_in": "r²SCAN+rVV10", "starting_structure": "a measured one from the Crystallography Open Database"}, "ground_state": {"method": "r²SCAN+rVV10", "program": "dft", "energy_above_hull_meV_per_atom": 177, "magnetic_order": "none"}, "notes_on_the_results": {"notes": ["Electrons, whose edge lies at the zone-boundary point k = (0.5, 0.5, 0): 1.52 mₑ along b, 2.49 along c and 76 normal to the bc plane, with a harmonic mean of 2.80. Their density-of-states mass, with all bands and valleys, is 3.99 mₑ. At the edge's own wavevector, the next band lies 0.18 eV higher. Among the states within 0.1 eV of the edge, that vertical distance falls to zero."]}, "run_times": {"this_property": ["r²SCAN+rVV10 single point with band energies, 6 runs (60 atoms, 25 k-points): from 14 s (bands at 1 k-point) to 97 s (bands at 320 k-points) on 16 vCPUs (AMD EPYC), summing to 5.1 min.", "BoltzTraP2, band interpolation and Boltzmann transport (60 atoms, 6 bands, 256 irreducible k-points): 3 s on 4 vCPUs (Intel Xeon).", "Together these used 82 vCPU-minutes."]}}